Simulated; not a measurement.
{"what": "Modifying a surface, as before an etch: added H, on Ge(110), with one H on each top Ge atom", "coverage": "12 H atoms in the cell, which is 8.8 per nm², or 2 for each (1×1) cell of the unreconstructed face", "series": "The coverage changes, through 2, 4, 6, 8 and 12 in the cell.", "method": "Plane-wave PAW DFT in our DFT code, with a smooth cutoff centred on 570 eV, a Γ-centred 3×3 mesh, a dipole correction, and Gaussian smearing of 0.02 eV, extrapolated to zero. Slabs and gases were relaxed in r²SCAN+rVV10. RPBE, rev-vdW-DF2 and HSE06 are single points on the r²SCAN+rVV10 structures and lattice, and of those only rev-vdW-DF2 has dispersion. The cell keeps the untreated lattice, so a modified layer can be strained. Energies have no zero-point, thermal or spin–orbit terms, and none is a barrier. Each slab's energy had a search for lower electronic states, spin-polarised ones included (a lighter one in HSE06). Each gas is the lowest of a few shapes, in each functional's own lowest spin, which needn't be the measured ground state.", "starting_surface": "Ge₆₀H₂₄, over 135.8 Å². The slab was cut from the bulk crystal, with 5 atomic layers and an H-capped back. The lowest layer and its H are held.", "search": "Basin hopping with short anneals, on the learned potentials PET-MAD-XS and PET-MAD-S (1.6), which have no spin, tried 14,730 structures, with the added atoms on the surface, in its bonds and beneath it. From the lowest, 200 more were tried on another learned potential. The lowest structures on like materials and at a neighbouring coverage (after a further search) were also tried here, first on a learned potential. The structure shown was missed by this coverage's own search, and made from the lowest on a material with other elements of the same groups. The surface's own atoms could move, but none was added or lost. A structure didn't count if a molecule had come off (but for a hydride that hydrogen bonds hold), if two like added atoms had bonded, if one lay among the held atoms, or if it stood over 6 Å above the starting top. DFT calculated 25 of them and relaxed 23, with PET-MAD-S choosing the optimiser's steps. The lowest in this cell needn't be the real surface's form, nor one that it can reach.", "known_errors": "This kind's check against measurements passed for structures, and missed for energies and levels. In r²SCAN+rVV10, 25 bond lengths of adatoms on metals, Si and Ge were off by a mean 1.3% (0.03 Å), and the commonest site was right in all 30 layers, though for I on Ni(100) the lowest structure was a rebuilt one, and not the measured overlayer. It overbound H, O, Cl and I on metals by a mean 12% of the bond to the free atom (0.41 eV in 14 cases, against a mark of 8%), and by 28% in the four with a halogen. On those 14, rev-vdW-DF2 erred by 12% and RPBE by 5%. They take the lowest calculated coverage, which can be below the measured one. In r²SCAN+rVV10, eight changes of a work function, ionisation energy or electron affinity were off by a mean 38% (0.51 eV, against a mark of 25%), and 11 of 12 measured signs were right. The largest error was 87% (2.6 eV), for O on diamond, where the search found a rebuilt layer that the real surface needn't have. No binding energy was checked on a semiconductor. Against nine measured enthalpies of reactions among main-group gases, the bare electronic energies were off by a mean 2% (0.16 eV) in r²SCAN+rVV10, 8% in RPBE, 5% in rev-vdW-DF2 and 2% in HSE06. Against four of tungsten's fluorides, which also lack spin–orbit coupling, r²SCAN+rVV10 overbound by a mean 7% (0.9 eV). Removal energies haven't been checked against measurements, and aren't etch rates. They can jump by several eV between coverages, with how well the hole heals. Of about 1,600 whose remaining atoms another calculation also reached, a fifth were over 10% lower with the rest in its lowest known form. RPBE's removal energies can be far below the others'. In one test each on Si, TiN and HfO₂, relaxing the slabs in RPBE at its own volume raised them by 1, 5 and 19% (up to 0.65 eV), which closed under a fifth of that difference. A second search, twice as hard and from another seed, ended over 0.05 eV a cell above or below the first in 3 of 78 plain overlayers, and in 33 of 76 rebuilt layers. Those 33 differed by a median 3% of the mean reaction energy (0.04 eV), and four by over 10%. On the same structures and one k-point, VASP differed from our DFT code by a mean 0.7% in both 173 reaction energies (0.01 eV) and 100 removal energies (0.03 eV). Lower structures can still have been missed. A rebuilt layer's shift of levels depends on the structure that its search ended in, which all the methods share. In 76 such layers a second search moved it by a mean 22% (0.24 eV) in r²SCAN+rVV10, and by up to 2 eV, with a change of sign. It moved 78 plain overlayers' shifts by a mean 4%, and seven of those by 0.05 to 0.5 eV.", "lowest_structure_in_r²SCAN+rVV10": "Back bonds broken in the cell: 11. Added atoms that lie beneath a neighbour: 1. Atoms other than H, N, O, S and halogens that lie over 1.2 Å from the starting places that they best match: 5 Ge (up to 7.3 Å; 5 lifted by over 1.5 Å, and at most 3.8). New bonds among the surface's own atoms: 5 Ge–Ge.", "reaction_energies_eV (negative is downhill)": [{"reaction": "1/2 H₂(g) → H(surface)", "mean_from_the_starting_surface": {"r²SCAN+rVV10": 0.17, "RPBE": 0.19, "rev-vdW-DF2": 0.19, "HSE06": 0.15}, "methods_on_its_sign": "they agree", "mean_from_8_to_12_in_the_cell": {"r²SCAN+rVV10": 0.15, "RPBE": 0.13, "rev-vdW-DF2": 0.17, "HSE06": 0.11}}, {"reaction": "H(g) → H(surface)", "mean_from_the_starting_surface": {"r²SCAN+rVV10": -2.17, "RPBE": -2.1, "rev-vdW-DF2": -2.24, "HSE06": -2.12}, "methods_on_its_sign": "they agree"}], "taking_off_an_atom": {"about": "The energy to take one atom of the surface into the gas, alone or with ligands from within 5 Å. PET-MAD-S ranked up to 12 unlike atoms that have enough within that reach, mostly with only their own and the nearest others, and DFT relaxed what the easiest of those left behind. That had no further search, so each value is an upper bound on its reaction's energy in this cell. A lone atom was taken from a modified site. Bonds and moves are net changes, since a like atom can drop into the hole. Only these products were tried.", "from_this_surface": [{"leaves_as": "GeH₃(g)", "its_unpaired_electrons_in_r²SCAN+rVV10": 1, "energy_eV": {"r²SCAN+rVV10": 2.74, "RPBE": 1.96, "rev-vdW-DF2": 2.65, "HSE06": 2.46}, "methods_on_the_sign": "they agree", "bonds_cut": {"Ge–Ge": 1}, "its_ligands": "It had 3 of its 3 ligands already.", "atoms_tried": 10, "largest_move_of_the_rest_Å": 0.17}, {"leaves_as": "GeH₂(g)", "its_unpaired_electrons_in_r²SCAN+rVV10": 0, "energy_eV": {"r²SCAN+rVV10": 2.32, "RPBE": 1.71, "rev-vdW-DF2": 2.03, "HSE06": 2.07}, "methods_on_the_sign": "they agree", "bonds_cut": {"Ge–Ge": 1, "Ge–H": 1}, "net_bonds_gained_by_the_rest": {"Ge–H": 1}, "its_ligands": "It had 2 of its 2 ligands already.", "atoms_tried": 10, "largest_move_of_the_rest_Å": 1.95}, {"leaves_as": "GeH₄(g)", "its_unpaired_electrons_in_r²SCAN+rVV10": 0, "energy_eV": {"r²SCAN+rVV10": 1.29, "RPBE": 0.73, "rev-vdW-DF2": 1.13, "HSE06": 1.06}, "methods_on_the_sign": "they agree", "bonds_cut": {"Ge–Ge": 2, "Ge–H": 2}, "net_bonds_gained_by_the_rest": {"Ge–Ge": 2}, "its_ligands": "It had 2 of its 4 ligands, and took 2 from other atoms.", "atoms_tried": 10, "largest_move_of_the_rest_Å": 1.85, "with_the_rest_in_its_lowest_known_form": {"about": "Another calculation reached a lower structure of the remaining atoms, by taking GeH₄ off the surface with added H (12 in the cell), in another structure of that surface. Getting there from this one may take several hops, which weren't calculated.", "energy_eV": {"r²SCAN+rVV10": 0.69, "RPBE": 0.38, "rev-vdW-DF2": 0.48, "HSE06": 0.65}}}], "from_the_starting_surface": [{"leaves_as": "GeH(g)", "its_unpaired_electrons_in_r²SCAN+rVV10": 1, "energy_eV": {"r²SCAN+rVV10": 5.27, "RPBE": 4.0, "rev-vdW-DF2": 4.51, "HSE06": 5.09}, "methods_on_the_sign": "they agree", "bonds_cut": {"Ge–Ge": 3}, "net_bonds_gained_by_the_rest": {"Ge–Ge": 2}, "its_ligands": "It had 1 of its 1 ligand already.", "atoms_tried": 2, "largest_move_of_the_rest_Å": 1.29, "doubts": ["Some of these results are doubtful; see the notes after them."], "notes_on_the_results": {"doubts": ["It has little or no gap in r²SCAN+rVV10, and the mesh was chosen for a slab with one."]}}]}, "the_modified_layer": {"about": "All in r²SCAN+rVV10, as means over each group. For the surface's own atoms, two numbers are the values before and after the modification. Bonds are judged by distance. A back bond joins two of the starting surface's atoms, other than H and terminal groups, and counts as broken once it's 25% longer or another atom has gone into it. ICOHP (more negative for a stronger covalent bond, and not a bond energy) and the bond order ICOBI come from our DFT code's own, still provisional projection, and compare only between bonds of the same elements. Bader's charges are left out where their basins are in doubt. Löwdin's depend on the projection, and show only trends.", "added_atoms": [{"atoms": "11 H, bonded to 1 Ge", "height_over_those_Å": 1.01, "Bader_charge_e": -0.31, "Löwdin_charge_e": -0.03, "H–Ge": {"length_Å": 1.533, "ICOHP_eV": -5.99, "ICOBI": 0.95}}, {"atoms": "1 H, bonded to 1 Ge, with at least one of those over 0.6 Å above it", "height_over_those_Å": -1.03, "Bader_charge_e": -0.32, "Löwdin_charge_e": -0.05, "H–Ge": {"length_Å": 1.525, "ICOHP_eV": -5.93, "ICOBI": 0.96}}], "lowest_and_highest_added_atom_over_the_starting_top_Å": [-2.03, 3.86], "mean_distance_to_the_nearest_like_added_atom_Å": {"H": 2.65}, "the_surface's_atoms": [{"atoms": "5 Ge, bonded to 1 H of the added atoms", "rise_Å": -0.03, "Bader_charge_e": [0.0, 0.31], "change_of_Löwdin_charge_e": 0.07, "back_bonds_an_atom": {"before": 4.0, "kept": 3.0, "broken": 1.0}, "kept_back_bonds": {"to": "Ge", "length_Å": [2.447, 2.438], "ICOHP_eV": [-5.27, -5.3], "ICOBI": [0.892, 0.906]}}, {"atoms": "1 lifted Ge, bonded to 1 H of the added atoms", "rise_Å": 2.01, "Bader_charge_e": [0.31, 0.97], "change_of_Löwdin_charge_e": 0.17, "back_bonds_an_atom": {"before": 3.0, "kept": 0.0, "broken": 3.0, "new": {"Ge": 1.0}}}, {"atoms": "1 Ge, bonded to 2 H of the added atoms", "rise_Å": 0.22, "Bader_charge_e": [0.31, 0.97], "change_of_Löwdin_charge_e": 0.16, "back_bonds_an_atom": {"before": 3.0, "kept": 1.0, "broken": 2.0}, "kept_back_bonds": {"to": "Ge", "length_Å": [2.436, 2.434], "ICOHP_eV": [-5.31, -5.26], "ICOBI": [0.921, 0.935]}}, {"atoms": "2 lifted Ge, bonded to 2 H of the added atoms", "rise_Å": 2.99, "Bader_charge_e": [0.31, 0.97], "change_of_Löwdin_charge_e": 0.18, "back_bonds_an_atom": {"before": 3.0, "kept": 0.0, "broken": 3.0, "new": {"Ge": 1.0}}}], "broken_back_bonds_in_the_cell": 11}, "levels_eV": {"about": "The edges are the highest filled and lowest empty levels on the mesh, from the vacuum over the top face. The whole slab's are often states of its untreated back, so the upper half's take only levels with a third or more of their weight above about the starting slab's middle, and can jump by 1 eV or more as a level crosses that share. They are a thin slab's, which may be surface states, and aren't the bulk's ionisation energy or electron affinity.", "edges": {"r²SCAN+rVV10": {"before": {"whole_slab": [-4.43, -3.41], "upper_half": [-4.43, -3.41]}, "after": {"whole_slab": [-4.5, -3.32], "upper_half": [-4.5, -3.32]}}, "HSE06": {"before": {"whole_slab": [-4.59, -3.19], "upper_half": [-4.59, -3.19]}, "after": {"whole_slab": [-4.69, -3.12], "upper_half": [-4.69, -3.12]}}}, "rise_of_the_vacuum_level_over_the_held_atoms'_potential": {"r²SCAN+rVV10": 0.03, "RPBE": 0.05, "rev-vdW-DF2": 0.03, "HSE06": 0.05}}, "other_structures": {"others_that_r²SCAN+rVV10_relaxed_to_within_0.01_to_0.2_eV_a_cell": 1, "some_with_other_sites_or_bonds (which needn't be the next lowest)": [{"r²SCAN+rVV10_energy_above_this_one_eV_a_cell": 0.11, "added_atoms": "11 H bonded to 1 Ge; 1 H bonded to 1 Ge, with at least one of those over 0.6 Å above it. Broken bonds of the surface's own: 9. New ones: 3."}, {"r²SCAN+rVV10_energy_above_this_one_eV_a_cell": 0.34, "added_atoms": "12 H bonded to 1 Ge. Broken bonds of the surface's own: 10. New ones: 4."}]}, "structure": {"about": "Relaxed in r²SCAN+rVV10, in Cartesian Å, and without its 48 deepest atoms.", "cell": [[12.0, 0.0, 0.0], [0.0, 11.313, 0.0], [0.0, 0.0, 30.0]], "added": ["H 11.11 6.06 16.30", "H 10.51 8.27 15.34", "H 7.20 1.22 14.71", "H 10.42 2.81 14.52", "H 7.63 1.55 12.29", "H 5.57 3.30 11.92", "H 3.76 1.69 11.39", "H 10.01 0.85 10.46", "H 7.98 3.37 10.46", "H 1.89 0.83 10.45", "H 0.05 3.35 10.42", "H 6.04 0.88 10.42"], "others": ["Ge 11.11 6.90 15.03", "H 0.56 7.10 14.59", "H 7.73 8.93 14.41", "H 8.42 5.67 13.69", "H 9.68 10.09 13.46", "Ge 7.04 0.60 13.32", "Ge 9.90 5.76 13.28", "Ge 8.19 9.81 13.25", "Ge 10.75 3.50 13.20", "H 5.55 0.42 13.03", "H 0.26 3.51 13.02", "H 3.99 9.37 12.46", "H 5.99 6.21 12.44", "H 1.99 6.19 12.44", "H 0.00 9.36 12.43", "H 3.21 3.90 12.37", "H 10.12 2.69 12.06", "Ge 4.14 3.16 11.41", "Ge 9.99 7.05 11.22", "Ge 8.01 8.49 11.21", "Ge 4.00 8.48 11.20", "Ge 6.01 7.11 11.19", "Ge 2.00 7.09 11.19", "Ge 11.99 8.45 11.18", "Ge 4.01 4.26 9.23", "Ge 3.99 9.91 9.23", "Ge 10.00 5.64 9.23", "Ge 8.00 9.89 9.22", "Ge 6.00 5.68 9.21", "Ge 2.02 5.66 9.21", "Ge 11.98 9.87 9.20", "Ge 7.99 4.26 9.20", "Ge 10.00 11.29 9.19", "Ge 1.96 11.28 9.19", "Ge 0.02 4.26 9.18", "Ge 6.00 11.29 9.18"]}, "run_times": ["r²SCAN+rVV10 relaxation of the starting surface in our DFT code, with other functionals' single points (84 atoms): 1,181 s on 16 vCPUs (AMD EPYC).", "r²SCAN+rVV10 relaxations of a gas in our DFT code, with other functionals' single points, 6 runs (1 to 5 atoms): 29 to 582 s each on 8 vCPUs (AMD EPYC, Intel Xeon).", "relaxations with the treatment undone, on the learned potential PET-MAD-S (1.6): 20 s on 16 vCPUs (AMD EPYC 9755).", "r²SCAN+rVV10 relaxations of the surfaces that products leave behind, in our DFT code, with other functionals' single points (82 atoms): 1,580 s on 16 vCPUs (AMD EPYC).", "HSE06 single points in our DFT code, from r²SCAN+rVV10's states, 2 runs (84 to 96 atoms): 108 to 194 s each on one H100.", "a look for atoms to remove, on the learned potential PET-MAD-S (1.6): 17 s on 16 vCPUs (Intel Xeon).", "basin hopping on the learned potentials PET-MAD-XS and PET-MAD-S (1.6), 3 runs (96 atoms): 2,034 to 2,122 s each on 16 vCPUs (AMD EPYC, Intel Xeon).", "random changes to structures, with no calculation: 7 s on 4 vCPUs (AMD EPYC).", "relaxations with a learned potential, and not DFT, 3 runs (96 atoms): 1 to 8 s each on one shared H100.", "r²SCAN+rVV10 relaxations of a coverage's candidates in our DFT code, with other functionals' single points, 3 runs (96 atoms): 2,216 to 6,339 s each on 16 vCPUs (AMD EPYC, AMD EPYC 9755, Intel Xeon 6975P-C).", "r²SCAN+rVV10 relaxations of the surfaces that products leave behind, in our DFT code, with other functionals' single points (92 atoms): 8,460 s on 32 vCPUs (AMD EPYC 9755).", "a look for atoms to remove, on the learned potential PET-MAD-S (1.6): 72 s on 32 vCPUs (AMD EPYC 9755)."]}